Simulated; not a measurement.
{"formula": "Hg4SiSe6", "space_group": "Cc", "property": "relaxed structure and formation energy", "method": {"name": "r²SCAN+rVV10", "program": "dft"}, "notes": ["The values with spin–orbit coupling rest on a further run, with no atom moved. All the others leave it out.", "The hull is built from a list of measured and predicted phases of these elements, in the same method. Most of those were relaxed by a learned potential and then loosely by DFT, which in a few left the potential's cell as it was.", "A label such as Hg1 counts that element's sites, in the structure's order.", "Our list of phases has no other structure of this formula, so none was compared."], "caution": "Some of these results are doubtful; see the notes after them.", "structure": {"cell": {"a": 12.873, "b": 7.449, "c": 12.806, "beta": 109.63}, "sites": [["Hg", "4a", 0, 0.0388, 0], ["Hg", "4a", 0.1195, 0.2992, 0.3468], ["Hg", "4a", 0.3047, 0.3855, 0.6949], ["Hg", "4a", 0.3204, 0.0862, 0.0205], ["Si", "4a", 0.0555, 0.2378, 0.7596], ["Se", "4a", 0.0968, 0.4813, 0.6731], ["Se", "4a", 0.1286, 0.279, 0.946], ["Se", "4a", 0.132, 0.0056, 0.2105], ["Se", "4a", 0.3142, 0.2634, 0.5043], ["Se", "4a", 0.3704, 0.2527, 0.2171], ["Se", "4a", 0.4296, 0.2476, 0.886]], "relaxed_in": "r²SCAN+rVV10", "before_relaxation": {"source": "a measured one from the Crystallography Open Database", "space_group": "Cc", "cell": {"a": 12.811, "b": 7.403, "c": 12.747, "beta": 109.72}, "sites": [["Hg", "4a", 0, 0.0484, 0], ["Hg", "4a", 0.1282, 0.3012, 0.3522], ["Hg", "4a", 0.3139, 0.3832, 0.7023], ["Hg", "4a", 0.3258, 0.0907, 0.0156], ["Si", "4a", 0.0589, 0.242, 0.7552], ["Se", "4a", 0.1077, 0.469, 0.6738], ["Se", "4a", 0.1296, 0.282, 0.9428], ["Se", "4a", 0.1369, 0.003, 0.217], ["Se", "4a", 0.3059, 0.255, 0.5102], ["Se", "4a", 0.3769, 0.253, 0.2114], ["Se", "4a", 0.4359, 0.266, 0.8892]]}}, "values": {"formation_energy_eV_per_atom": -0.321, "energy_above_hull_meV_per_atom": 6, "cohesive_energy_eV_per_atom": 2.5, "band_gap_eV": 0.32, "gap_is_direct": true, "least_direct_gap_eV": 0.32, "density_g_per_cm3": 7.49, "volume_Å3_per_atom": 26.29, "magnetic_order": "none", "formation_energy_with_spin_orbit_eV_per_atom": -0.327, "band_gap_with_spin_orbit_eV": 0.26, "least_direct_gap_with_spin_orbit_eV": 0.26, "dimensions_of_bonding": 3, "is_polar": true, "nearest_neighbours_Å": {"Si–Se": 2.25, "Hg–Se": 2.6}, "neighbours": {"Hg1, Hg3 and Hg4": "4 Se at 2.60 to 2.83 Å [HgSe₄, with angles of 89 to 123°]", "Hg2": "5 Se (4 at 2.65 to 2.84 and 1 at 3.38 Å)", "Si": "4 Se at 2.25 to 2.28 Å [SiSe₄ tetrahedron, angles 105 to 119°]", "Se1, Se3 and Se5": "1 Si at 2.25 to 2.28 Å and 2 Hg at 2.67 to 2.84 Å", "Se2": "1 Si at 2.27 Å and 3 Hg (1 at 2.68, 1 at 2.74 and 1 at 3.38 Å)", "Se4 and Se6": "4 Hg at 2.60 to 2.83 Å"}, "shortest_distances_of_other_pairs_Å": {"Hg–Si": 3.63, "Hg–Hg": 3.82}, "lowest_mixture_of_other_formulas": [{"formula": "Hg2SiSe4", "space_group": "I-4", "share_of_atoms": 0.636, "formation_energy_eV_per_atom": -0.37, "structure_is_by_analogy": true}, {"formula": "HgSe", "space_group": "P3_221", "share_of_atoms": 0.364, "formation_energy_eV_per_atom": -0.254, "structure_is_from": "the Materials Project"}], "energy_above_that_mixture_meV_per_atom": 6}, "measured": ["Measured at an unlisted temperature: a = 12.811 Å, b = 7.403 Å, c = 12.747 Å and β = 109.72° (Gulay et al., Journal of Alloys and Compounds 347, 115, 2002; COD 1531469). The relaxed volume is 1.6% larger. In the measured cell, the relaxed fractional coordinates put every atom within 0.21 Å of its measured place.", "Measured: volume 25.87 Å³/atom (diffraction)."], "notes_on_the_results": {"notes": ["DFT reaches this structure both by itself and after a learned potential has taken the relaxation's first steps. No distortion of lower symmetry was looked for, except any that an order of spins or orbitals brings, so the crystal may be unstable against one.", "With a gap as narrow as this crystal's, r²SCAN+rVV10 can put the wrong valley lowest, as it does in Ge.", "Through their 4 Se, Hg1 and Hg4 each share corners with 9 Hg (Hg–Se–Hg 93 to 141°) and 2 Si. Through its 5 Se, Hg2 shares an edge with 1 Si, and corners with 10 Hg (Hg–Se–Hg 93 to 141°) and 1 Si. Through its 4 Se, Hg3 shares corners with 8 Hg (Hg–Se–Hg 98 to 117°) and 2 Si. Through its 4 Se, Si shares an edge with 1 Hg, and corners with 7 Hg.", "The formation energy is relative to solid Hg, diamond Si and trigonal Se.", "The HgSe in the mixture lies 24 meV per atom below its usual form, which is in space group F-43m (COD 9000047).", "No moments survive from a start with parallel spins.", "The band gap is direct, at Γ.", "Spin–orbit coupling changes the gap by at most a third, and on average narrows the direct gaps by under a third of the least one, so the bands are taken not to be inverted by it. Its band edges weren't searched for again with spin–orbit coupling, so its gap with that may be too wide.", "In r²SCAN+rVV10, a gap as narrow as this crystal's is often half the real one, or less."], "on_the_method": {"known_error": "On compounds with a large volume per atom in our tests, it missed measured formation enthalpies by 0.06 eV per atom and volumes by 1.7% on average. Its competing phases and elements may have used any of our builds. Put on one zero, their energies agreed within 0.13 meV per atom in nine of ten, but about one magnetic run in fifty ended in another state."}}, "run_times": {"relaxation_and_ground_state": ["The learned potential PET-MAD, first guess at the structure, which DFT may not use (22 atoms): 13 s on 4 vCPUs (Intel Xeon).", "r²SCAN+rVV10 single point, 6 runs (22 atoms): from 14 s (24 k-points, spin-polarised, light settings) to 46 s (120 k-points) on 16 vCPUs (AMD EPYC), summing to 2.8 min.", "r²SCAN+rVV10 single point, 2 runs (22 atoms, 24 k-points): 20 s (light settings) and 43 s on 4 vCPUs (AMD EPYC).", "r²SCAN+rVV10 relaxation, 2 runs (22 atoms): 18 s (18 k-points, 5 steps) and 44 s (32 k-points, 8 steps) on 16 vCPUs (AMD EPYC).", "r²SCAN+rVV10 single point with band energies, 2 runs (22 atoms, 50 k-points): 24 s (bands at 5 k-points) and 57 s (bands at 86 k-points) on 16 vCPUs (AMD EPYC).", "r²SCAN+rVV10+SOC single point with band energies (22 atoms, 24 k-points, bands at 10 k-points): 51 s on 16 vCPUs (AMD EPYC).", "Together these used 1.7 vCPU-hours."]}}